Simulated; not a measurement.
{"formula": "LaGdPd2P2O2", "space_group": "P4mm", "property": "band gap", "method": {"name": "HSE06, without phonons or spin–orbit coupling", "program": "dft", "known_error": "In our tests HSE06 left no gap in two magnets that are measured to have one of about 1 eV or more."}, "notes": ["The calculation keeps the crystal's symmetry, so it could miss a gap that needs orbitals or charges to order, or atoms to pair.", "The remaining notes are on the crystal's structure and ground state.", "r²SCAN can choose the wrong magnetic order in a metal."], "caution": "The crystal's structure or ground state is in some doubt; see the notes after the results.", "values": {"band_gap_eV": 0.0}, "structure": {"cell": {"a": 4.109, "c": 8.125}, "sites": [["La", "1a", 0, 0, 0], ["Gd", "1b", 0.5, 0.5, 0.2782], ["Pd", "2c", 0.5, 0, 0.6319], ["P", "1a", 0, 0, 0.4826], ["P", "1b", 0.5, 0.5, 0.785], ["O", "2c", 0.5, 0, 0.1484]], "relaxed_in": "r²SCAN", "starting_structure": "a calculated one from the Open Quantum Materials Database"}, "ground_state": {"method": "r²SCAN", "program": "dft", "energy_above_hull_meV_per_atom": 55, "band_gap_eV": 0.0, "magnetic_order": "antiferromagnetic", "kind_of_order_is_decided_in_this_method": false}, "notes_on_the_results": {"notes": ["The remaining notes are on the crystal's structure and ground state.", "The magnetic order is undecided, since the lowest states are too close to rank with confidence."]}, "run_times": {"this_property": ["HSE06 single point with band energies (16 atoms, 64 k-points, bands at 1 k-point, spin-polarised): 2.8 min on 16 vCPUs (AMD EPYC).", "PBEsol+U single point, 2 runs (16 atoms, 8 k-points, spin-polarised): 6 to 7 s each on 4 vCPUs (AMD EPYC).", "PBEsol+U search for the lowest filling of the orbitals (16 atoms, 8 k-points, spin-polarised, light settings): 6 s on 4 vCPUs (AMD EPYC).", "HSE06 single point with band energies (16 atoms, 64 k-points, bands at 1 k-point, spin-polarised): 38 s on 32 vCPUs (AMD EPYC).", "Together these used 66 vCPU-minutes."]}}